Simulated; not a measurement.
{"formula": "Pb2MgReO6", "space_group": "Fm-3m", "property": "Bader charges", "method": {"name": "r²SCAN, with Bader's analysis of the density", "program": "our DFT code", "known_error": "In our tests on over 100 crystals, our DFT code's and VASP's mean charges of an element differed by 0.01 e in the median, and by about 0.3 e at most, in perchlorates, where our DFT code's match a calculation with all the electrons."}, "notes": ["A Bader charge is not an oxidation state: in a salt it's usually smaller, and in an alloy it also counts how the atoms share the space.", "Our own script averages the atoms' charges, and gives any maximum of the density on a bond between two like atoms of a non-metal or metalloid to those atoms.", "Electrons between the atoms, as in an electride, count as an atom's unless the density has a maximum there.", "The values leave out spin–orbit coupling.", "The remaining notes are on the crystal's structure and ground state.", "Without a U, r²SCAN can turn an insulating oxide or halide with moments into a metal.", "The magnetic orders were compared without spin–orbit coupling, which is strong on Re, and can change which is lowest.", "r²SCAN can give a metal moments that are too large, or that the real one lacks, and can choose the wrong order."], "caution": "The crystal's structure or ground state is in some doubt; see the notes after the results.", "values": {"mean_charges_e": {"Pb": 1.45, "Mg": 1.77, "Re": 2.83, "O": -1.25}, "mean_basin_volumes_Å3": {"Pb": 19.2, "Mg": 4.5, "Re": 8.9, "O": 12.3}}, "structure": {"cell": {"a": 7.947}, "sites": [["Pb", "8c", 0.25, 0.25, 0.25], ["Mg", "4a", 0, 0, 0], ["Re", "4b", 0.5, 0.5, 0.5], ["O", "24e", 0.2596, 0, 0]], "relaxed_in": "r²SCAN", "starting_structure": "a calculated one from the Materials Cloud three-dimensional crystals database, as copied in the data set Massive Atomic Diversity"}, "ground_state": {"method": "r²SCAN", "program": "our DFT code", "energy_above_hull_meV_per_atom": 18, "magnetic_order": "ferromagnetic"}, "notes_on_the_results": {"notes": ["The remaining notes are on the crystal's structure and ground state.", "The Re ions lie on a symmetry axis and, by a rough count from the net moment, may have their d level partly filled. Uniform strains that split it led to no clearly lower state, but no run started from a Jahn–Teller distortion that alternates from ion to ion. So r²SCAN could have missed a gap that needs such a distortion, or an order of the orbitals or charges."]}, "run_times": {"this_property": ["Our DFT code, r²SCAN single point with Bader charges (10 atoms, 1,024 k-points, spin-polarised): 28 s on 4 vCPUs (AMD EPYC)."]}}